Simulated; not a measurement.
{"property": "XPS core-level shifts at a defect", "host": "monoclinic ZrO₂", "formula": "ZrO2", "space_group": "P2_1/c", "defect": "Cl on a site of O next to F on a site of O", "symbol": "Cl_O–F_O(0)", "charge": 0, "series": ["Core-level shifts of Cl in monoclinic ZrO₂", "Core-level shifts of F in monoclinic ZrO₂", "Core-level shifts of the host's atoms around a guest on a site of O next to F on a site of O in monoclinic ZrO₂"], "method": "Every value is calculated by DFT, and not measured, in the plane-wave PAW program VASP 6.6.1. The cell has 144 sites, on a lattice from r²SCAN in our DFT code, with one mean-value k-point, a cutoff of 410 eV and the PAW files Cl_GW, F, O and Zr_sv. The start is the lowest state of this charge in an earlier search of many sites, shapes and spins, in r²SCAN and HSE06. Its relaxation is in the meta-GGA r²SCAN, as a closed shell. That state's bonds, charges and core levels are used to choose at most three atoms, within 5.5 Å of the defect. On that structure, r²SCAN, the screened hybrid HSE06 and the GGA PBEsol give each one's binding energy as the difference of two total energies (ΔSCF), without and with a whole core hole. Its electron leaves the cell, the valence electrons relax, and the atoms and the other core electrons are held. The hole has no spin, and there is no spin–orbit coupling. Such an energy holds a constant of the PAW file, so only its shift is given, from a reference in the same supercell. Our own code aligns each cell with the perfect one by its far atoms' core levels, and takes out the potential of a charged defect's images, as Kumagai and Oba's point charges (Phys. Rev. B 89, 195205) in the crystal's calculated static permittivity. Bader charges are from critic2, with the smooth valence density summed in the whole density's basins, so they can differ from all-electron ones. The warm-ups start from neutral atoms' density, which in a charged cell draws a harmless warning from VASP's mixer (BRMIX).", "definitions": "A positive shift is to a higher binding energy. It's that between two peaks of one sample, with one Fermi level, in the limit of few defects. A defect that moves the Fermi level also moves all the peaks together, which isn't counted. A charged defect's own potential is counted, with no screening by free carriers or by a nearby defect of the other sign. The initial-state part is from the Kohn–Sham core level in the ground state, and the screening part is the rest, which is negative where the electrons screen the hole better than at the reference. The final state is the one that an SCF with a closed shell reached, and there are no satellites, widths or intensities. Few atoms lie beside a dilute defect, so a shift doesn't show that its peak could be seen. A small v is a vacancy.", "lab_check": "This method missed its lab check, whose mark was a mean miss of 25%. On 36 shifts of a host's atom with one or two known bonds changed, r²SCAN's mean miss was 0.63 eV, or 56% of the measured shifts' mean size (59% in HSE06 and 52% in PBEsol). Of the 34 that were measured at 0.3 eV or more, it gave 33 the right sign and 1 almost no shift, but it gave the smaller shift of Si–H in silicon the wrong sign. All are lines of O, C, Si, Ge or As, so no metal's line was checked, and none was measured at a lone defect in a bulk crystal. They are of the same bond at a surface, at an interface or in a film, where its strain, screening and charge differ. Our shift was too large in 13 of the 14 where our defect was charged (mostly O–H), and too small in 15 of the 22 where it was neutral. On 6 shifts between two forms of a guest, mostly in heavily doped or implanted samples, r²SCAN's mean miss was 2.55 eV (89%), with every sign right. Most of that miss is from two shifts in SiO₂ between forms of opposite charge, which it made about 2.5 times too large.", "known_error": "In our tests in r²SCAN, a cell about twice as large moved 35 shifts at 16 charged defects by a mean 0.02 eV (1.5% of their mean size) and at most 0.08, and 12 shifts at 6 neutral ones by a mean 0.04 eV (6%) and at most 0.15, at a deep defect in silicon. A cutoff of 600 eV with harder PAW files for the light elements moved 20 shifts by a mean 0.01 eV (0.7%). Like atoms' core levels in the perfect cells differ by up to 0.04 eV, and mostly by under 0.01, so a shift of under 0.1 eV means little. Searching 61 defects again, with three times the random moves, found a lower state at 7 of their 183 stable charges (4%).", "notes": ["A list of an atom's neighbours stops at twelve or fourteen, and may skip mere contacts, so more atoms can lie within its range of lengths."], "lines": [{"line": "Cl 2p", "atom": "Cl1", "which": "the defect's own Cl", "neighbours_in_r²SCAN": "4 Zr at 2.46 to 3.13 Å, 1 F at 2.59 Å and 8 O at 2.72 to 3.06 Å", "Bader_charge_in_r²SCAN_e": -0.7, "against": "the line of Cl_O(+1) in the same crystal", "shift_eV": {"r²SCAN": -0.35, "HSE06": -0.43, "PBEsol": -0.3}, "agreement_between_methods": "The three methods agree on the sign. They span 0.13 eV, or 36% of their mean size.", "parts_in_r²SCAN_eV": {"initial_state": -0.24, "screening": -0.11}, "alignment_and_images_included_in_r²SCAN_eV": -0.13, "reference_sites_in_r²SCAN": [{"neighbours": "5 Zr at 2.43 to 3.29 Å and 9 O at 2.64 to 3.04 Å", "Bader_charge_e": -0.68}]}, {"line": "F 1s", "atom": "F2", "which": "the defect's own F", "neighbours_in_r²SCAN": "3 Zr at 2.16 to 2.32 Å, 5 O at 2.51 to 2.74 Å and 1 Cl at 2.59 Å", "Bader_charge_in_r²SCAN_e": -0.81, "against": "the line of F_O(+1) in the same crystal", "shift_eV": {"r²SCAN": -0.58, "HSE06": -0.69, "PBEsol": -0.49}, "agreement_between_methods": "The three methods agree on the sign. They span 0.20 eV, or 34% of their mean size.", "parts_in_r²SCAN_eV": {"initial_state": -0.38, "screening": -0.2}, "alignment_and_images_included_in_r²SCAN_eV": -0.07, "reference_sites_in_r²SCAN": [{"neighbours": "3 Zr at 2.17 to 2.30 Å and 6 O at 2.50 to 2.80 Å", "Bader_charge_e": -0.8}]}, {"line": "Zr 3d", "atom": "Zr5", "which": "the Zr whose bonds the defect changes most, or one of several such, which is on or near a site of its own, 2.3 Å from the nearest part of the defect", "neighbours_in_r²SCAN": "5 O at 2.11 to 2.26 Å, 1 F at 2.32 Å and 1 Cl at 2.46 Å", "Bader_charge_in_r²SCAN_e": 2.22, "against": "the line of Zr in the perfect crystal", "note": "With the hole the far atoms feel only part of the charge that they do of a hole in the perfect crystal (72% in PBEsol). So some charge may have fallen towards that hole, or another final state may lie close by, and this shift is less sure.", "shift_eV": {"r²SCAN": -2.15, "HSE06": -2.68, "PBEsol": -1.73}, "agreement_between_methods": "The three methods agree on the sign. They span 0.95 eV, or 43% of their mean size.", "parts_in_r²SCAN_eV": {"initial_state": -0.91, "screening": -1.24}, "alignment_and_images_included_in_r²SCAN_eV": 0.09, "reference_sites_in_r²SCAN": [{"neighbours": "7 O at 2.05 to 2.27 Å", "Bader_charge_e": 2.66}]}], "structure_in_r²SCAN": {"shape": "One Cl lies 0.73 Å from a 3-fold site of O, with 3 Zr at 2.46 to 2.65 Å, 1 F at 2.59 Å and 8 O at 2.72 to 3.06 Å. One F lies on a 3-fold site of O, with 3 Zr at 2.16 to 2.32 Å, 5 O at 2.51 to 2.74 Å and 1 Cl at 2.59 Å. Those two atoms are 2.59 Å apart. The site of O that holds Cl is of kind 2 of 2, which has 3 Zr at 2.05 to 2.16 Å in the perfect crystal. The site of O that holds F is of kind 2 of 2, which has 3 Zr at 2.05 to 2.16 Å in the perfect crystal.", "largest_force_eV_per_Å": 0.02, "triplet_above_the_closed_shell_at_this_structure_and_k_point_eV": 0.29, "nearest_and_most_shifted_atoms": {"columns": "atom, x, y and z (Å from the defect's middle), Bader charge (e), and initial-state shift (eV; Cl 2p, F 1s, O 1s and Zr 3d) from its own site in the perfect crystal, or for one of the defect's own atoms from its reference", "rows": ["Cl1 0.409 -1.220 0.160 -0.70 -0.24", "F2 -0.409 1.220 -0.160 -0.81 -0.38", "Zr3 1.539 2.138 0.050 +2.65 +0.28", "Zr4 -1.070 1.668 -2.229 +2.66 +0.26", "Zr5 -1.879 -0.409 0.585 +2.22 -0.91", "Zr6 1.594 -3.377 -0.065 +2.60 +0.15", "O7 0.706 2.684 -1.870 -1.30 +0.10", "O8 -2.656 0.554 -1.215 -1.37 +0.20", "Zr9 1.018 -0.912 2.726 +2.60 +0.27", "O10 0.301 3.620 0.733 -1.30 +0.08", "O11 2.482 -2.141 1.657 -1.36 +0.19", "O12 0.830 -2.710 -2.073 -1.30 -0.11", "O13 -0.781 0.134 2.305 -1.32 +0.29", "O14 -2.103 3.215 -0.984 -1.36 +0.00", "O15 2.101 0.636 1.472 -1.36 +0.14", "O16 0.112 0.069 -2.788 -1.31 +0.10", "Zr17 -3.686 2.080 0.053 +2.50 -0.64", "O18 2.584 -4.777 -1.208 -1.34 +0.37", "Zr19 -4.127 -0.995 2.687 +2.53 -0.61"]}, "references": {"Cl_O(+1)": "One Cl lies 0.68 Å from a 3-fold site of O, with 3 Zr at 2.43 to 2.63 Å and 9 O at 2.64 to 3.04 Å. The site of O that holds Cl is of kind 2 of 2, which has 3 Zr at 2.05 to 2.16 Å in the perfect crystal.", "F_O(+1)": "One F lies on a 3-fold site of O, with 3 Zr at 2.17 to 2.30 Å and 6 O at 2.50 to 2.80 Å. The site of O that holds F is of kind 2 of 2, which has 3 Zr at 2.05 to 2.16 Å in the perfect crystal."}, "primitive_cell_Å": ["5.1534 0.0000 -0.0098", "0.0000 5.2249 0.0000", "-0.8617 0.0000 5.2606"], "supercell_matrix": [[-1, -2, -1], [1, -2, 1], [-2, 1, 1]], "nearest_image_Å": 12.5}, "run_times": ["r²SCAN relaxation in VASP, with core levels and a triplet's single point, 3 runs (144 atoms): 848 to 2,804 s each on 16 vCPUs (AMD EPYC).", "r²SCAN relaxation of the perfect cell in VASP, with core levels and Bader charges (144 atoms): 405 s on 16 vCPUs (AMD EPYC).", "r²SCAN single point in VASP, and its Bader charges in critic2, 4 runs (144 atoms): 212 to 341 s each on 16 vCPUs (AMD EPYC, Intel Xeon).", "r²SCAN single points without a core hole and with each, in VASP, from a semilocal warm-up, 5 runs (144 atoms): 260 to 764 s each on 16 vCPUs (AMD EPYC, Intel Xeon).", "HSE06 single point without a core hole, in VASP, from a semilocal warm-up, 4 runs (144 atoms): 642 to 1,397 s each on 16 vCPUs (AMD EPYC, Intel Xeon).", "HSE06 single point with a core hole, in VASP, from a semilocal warm-up, 8 runs (144 atoms): 846 to 1,559 s each on 16 vCPUs (AMD EPYC, Intel Xeon).", "PBEsol single points without a core hole and with each, in VASP, from a semilocal warm-up, 5 runs (144 atoms): 167 to 544 s each on 16 vCPUs (AMD EPYC).", "PBEsol single point without a core hole, in VASP, from a semilocal warm-up (144 atoms): 140 s on 16 vCPUs (AMD EPYC)."]}